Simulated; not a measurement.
{"formula": "Ti4MoC4N", "space_group": "R-3m", "property": "relaxed structure and formation energy", "method": {"name": "r²SCAN", "program": "dft", "known_error": "On alloys and other crystals with few anions or none in our tests, it missed measured formation enthalpies by 0.05 eV per atom and volumes by 1.5% on average. Its competing phases and elements may have used any of our builds. Put on one zero, their energies agreed within 0.13 meV per atom in nine of ten, but about one magnetic run in fifty ended in another state."}, "notes": ["A learned potential took the relaxation's first steps, and DFT finished it. No distortion of lower symmetry was looked for, except any that an order of spins or orbitals brings, so the crystal may be unstable against one.", "The hull is built from a list of measured and predicted phases of these elements, in the same method. Most of those were relaxed by a learned potential and then loosely by DFT, which in a few left the potential's cell as it was.", "In our tests the cohesive energies of 22 transition metals missed by 0.4 eV per atom on average, and a compound carries its elements' errors in proportion.", "The states at the Fermi level are averaged over about 0.1 eV.", "A label such as Ti1 counts that element's sites, in the structure's order.", "Our list of phases has no other structure of this formula, so none was compared."], "values": {"formation_energy_eV_per_atom": -1.002, "energy_above_hull_meV_per_atom": 57, "cohesive_energy_eV_per_atom": 6.96, "band_gap_eV": 0.0, "states_at_fermi_level_per_eV_per_atom": 0.34, "unenhanced_sommerfeld_coefficient_mJ_per_K2_per_mol_of_atoms": 0.79, "density_g_per_cm3": 5.79, "volume_Å3_per_atom": 10.01, "magnetic_order": "none", "dimensions_of_bonding": 3, "is_polar": false, "nearest_neighbours_Å": {"Ti–C": 2.14, "Ti–N": 2.15, "Mo–C": 2.17}, "neighbours": {"Ti1": "3 C at 2.14 Å, 3 N at 2.15 Å and 12 Ti (9 at 3.04 and 3 at 3.05 Å) [TiC₃N₃ octahedron]", "Ti2": "6 C at 2.16 Å, 9 Ti at 3.04 Å and 3 Mo at 3.07 Å [TiC₆ octahedron]", "Mo": "6 C at 2.17 Å, 6 Mo at 3.04 Å and 6 Ti at 3.07 Å [MoC₆ octahedron]", "C1": "6 Ti (3 at 2.14 and 3 at 2.16 Å)", "C2": "3 Ti at 2.16 Å and 3 Mo at 2.17 Å", "N": "6 Ti at 2.15 Å"}, "lowest_mixture_of_other_formulas": [{"formula": "Ti2MoC3", "space_group": "P6_3/mmc", "share_of_atoms": 0.6, "formation_energy_eV_per_atom": -0.761, "structure_is_from": "our own calculations"}, {"formula": "Ti2CN", "space_group": "I4_1/amd", "share_of_atoms": 0.4, "formation_energy_eV_per_atom": -1.506, "structure_is_from": "our own calculations"}], "energy_above_that_mixture_meV_per_atom": 57}, "structure": {"cell": {"a": 3.044, "c": 37.429}, "sites": [["Ti", "6c", 0, 0, 0.1999], ["Ti", "6c", 0, 0, 0.4005], ["Mo", "3a", 0, 0, 0], ["C", "6c", 0, 0, 0.1009], ["C", "6c", 0, 0, 0.2995], ["N", "3b", 0, 0, 0.5]], "relaxed_in": "r²SCAN", "before_relaxation": {"source": "a calculated one, made by putting other elements into a structure from the Materials Project or the Crystallography Open Database and relaxing it with the learned potential PET-OMat", "space_group": "R-3m", "cell": {"a": 3.053, "c": 37.543}, "sites": [["Ti", "6c", 0, 0, 0.2], ["Ti", "6c", 0, 0, 0.4004], ["Mo", "3a", 0, 0, 0], ["C", "6c", 0, 0, 0.1007], ["C", "6c", 0, 0, 0.2996], ["N", "3b", 0, 0, 0.5]]}}, "notes_on_the_results": {"notes": ["Through its 3 C and 3 N, Ti1 shares edges with 12 Ti, and corners with 6 Ti (Ti–C/N–Ti 179 to 180°). Through its 6 C, Ti2 shares edges with 9 Ti and 3 Mo, and corners with 3 Ti (Ti–C–Ti 179°) and 3 Mo. Through its 6 C, Mo shares edges with 6 Ti and 6 Mo, and corners with 6 Ti.", "The formation energy is relative to ω-Ti (lower in r²SCAN than its usual form), bcc Mo, graphite and N₂ molecules.", "No lower state came from starting with parallel or opposed spins."]}, "run_times": {"relaxation_and_ground_state": ["r²SCAN single point, 11 runs: from 5 s (10 atoms, 361 k-points, light settings) to 92 s (20 atoms, 196 k-points, spin-polarised, light settings) on 4 vCPUs, summing to 3.9 min.", "r²SCAN relaxation (10 atoms, 400 k-points, 5 steps): 9 s on 4 vCPUs (AMD EPYC 9R45).", "r²SCAN single point with band energies (10 atoms, 578 k-points, bands at 228 k-points): 18 s on 4 vCPUs (Intel Xeon 6975P-C).", "Together these used 17 vCPU-minutes."]}}